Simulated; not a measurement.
{"formula": "Na3BaEu2BiSb2", "space_group": "Amm2", "property": "band gap", "method": {"name": "HSE06, without phonons or spin–orbit coupling", "program": "our DFT code", "known_error": "In our tests on three rock-salt chalcogenides of divalent europium, HSE06's gap was 1 to 1.5 eV narrower than the measured one, and we have no test on its other compounds."}, "notes": ["Whether the gap is direct is judged in the zone of the magnetic cell, which is twice as large as the crystal's primitive cell and folds its bands.", "With divalent europium this gap depends on the code: VASP's is usually about 0.3 eV narrower than our DFT code's.", "Spin–orbit coupling, which is left out, may narrow or close this gap.", "In our tests on 266 insulators with bismuth, it took 0.45 eV off the gap in the median, and up to 1.7.", "HSE06 with spin–orbit coupling isn't set up here for magnets.", "The remaining notes are on the crystal's structure and ground state.", "r²SCAN can make the volume of a compound of divalent Eu 5% too small.", "r²SCAN puts europium's filled 4f states too high, so the real gap may be much wider than r²SCAN's.", "The ground state's two gaps alone don't show whether spin–orbit coupling has inverted the bands.", "r²SCAN+rVV10 can choose the wrong magnetic order, or give one to a crystal that really has none."], "caution": "The crystal's structure or ground state is in some doubt; see the notes after the results.", "values": {"band_gap_eV": 1.23, "gap_type": "direct", "least_direct_gap_eV": 1.23, "band_gap_with_spin_orbit_eV": null}, "structure": {"cell": {"a": 4.899, "b": 14.488, "c": 8.131}, "sites": [["Na", "2a", 0, 0, 0], ["Na", "4d", 0, 0.1218, 0.3661], ["Ba", "2b", 0.5, 0, 0.6743], ["Eu", "4e", 0.5, 0.2102, 0.0389], ["Bi", "2b", 0.5, 0, 0.234], ["Sb", "4d", 0, 0.1732, 0.7498]], "relaxed_in": "r²SCAN+rVV10", "starting_structure": "a calculated one from the Open Quantum Materials Database"}, "ground_state": {"method": "r²SCAN+rVV10", "program": "our DFT code", "energy_above_hull_meV_per_atom": 8, "band_gap_eV": 0.3, "band_gap_with_spin_orbit_eV": 0.14, "magnetic_order": "antiferromagnetic", "kind_of_order_is_decided_in_this_method": false}, "notes_on_the_results": {"notes": ["The remaining notes are on the crystal's structure and ground state.", "The magnetic order is undecided, since the lowest states are too close to rank with confidence.", "The gap depends on the order: in r²SCAN+rVV10 and on the same k-points, another state, with a net moment of 14.0 μB per formula unit, has no gap."]}, "run_times": {"this_property": ["Our DFT code, HSE06 single point with band energies (18 atoms, 16 k-points, bands at 5 k-points, spin-polarised): 3.0 min on 16 vCPUs (Intel Xeon)."]}}